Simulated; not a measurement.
{"formula": "Ca2TeO5", "space_group": "C2/c", "property": "electronic permittivity and Born charges", "method": {"name": "HSE06 perturbation theory, with the ions held, on the structure from r²SCAN", "program": "dft", "known_error": "In our tests of HSE06 on 19 crystals without moments, the electronic permittivity was typically 2% from the measured one, and at worst 35% too low."}, "notes": ["Those differ slightly, which adds to the error of any difference between the runs, and can by itself fail a check.", "The indices and the reflectance, at normal incidence, hold well below the gap and above the vibrations, and the polarisability is by Clausius and Mossotti's relation. A single permittivity is a mean over directions, and the single index and the reflectance follow from the mean electronic permittivity. The principal indices are listed lowest first, and the birefringence is their spread.", "Tensors have x along a and y in the plane of a and b, and a Born tensor is that of the atom at its site's listed position, with a row for each direction of the field. An element's sites are numbered in the structure's order.", "The structure's stability wasn't tested in HSE06.", "The values leave out spin–orbit coupling.", "The remaining notes are on the crystal's structure and ground state.", "The gap in r²SCAN is typically 20 to 30% too narrow, by our tests."], "caution": "Some of these results are doubtful; see the notes after them.", "structure": {"cell": {"a": 11.067, "b": 5.427, "c": 7.504, "beta": 109.69}, "sites": [["Ca", "8f", 0.173, 0.4729, 0.3352], ["Te", "4a", 0, 0, 0], ["O", "4e", 0, 0.1249, 0.25], ["O", "8f", 0.1311, 0.2331, 0.0279], ["O", "8f", 0.1338, 0.2392, 0.6007]], "relaxed_in": "r²SCAN", "starting_structure": "a calculated one from the Alexandria database"}, "values": {"electronic_permittivity": 3.3, "refractive_index": 1.82, "principal_refractive_indices": [1.8, 1.815, 1.832], "birefringence": 0.031, "reflectance_below_the_gap": 0.084, "electronic_polarisability_Å3_per_formula_unit": 11.0, "electronic_permittivity_tensor": [[3.32, 0, -0.03], [0, 3.24, 0], [-0.03, 0, 3.33]], "born_charges_e": [{"site": "Ca", "mean": 2.45, "tensor": [[2.39, -0.06, 0.01], [0.07, 2.62, 0.03], [0.01, 0, 2.34]]}, {"site": "Te", "mean": 5.07, "tensor": [[4.86, -0.46, -0.36], [-0.1, 4.53, -0.01], [-0.36, 0.73, 5.82]]}, {"site": "O1", "mean": -2.16, "tensor": [[-1.55, 0, 0.73], [0, -1.59, 0], [0.73, 0, -3.34]]}, {"site": "O2", "mean": -1.91, "tensor": [[-1.98, -0.38, 0], [-0.46, -2.01, 0.02], [0.03, 0.04, -1.72]]}, {"site": "O3", "mean": -2.0, "tensor": [[-2.06, -0.32, -0.19], [-0.37, -2.07, -0.32], [-0.22, -0.3, -1.86]]}]}, "ground_state": {"method": "r²SCAN", "program": "dft", "energy_above_hull_meV_per_atom": 8, "magnetic_order": "none"}, "notes_on_the_results": {"notes": ["The field's k-mesh was a little too coarse. So HSE06's response is corrected by two thirds of the change that r²SCAN shows from that mesh to a converged one, since HSE06's electronic permittivity changed by about that share in our tests. Uncorrected, the mean electronic permittivity is 3.28.", "The remaining notes are on the crystal's structure and ground state.", "Another structure of this formula, one built by analogy with a form of Ca₂UO₅, in space group P2_1/c, lies 6 meV per atom below the crystal."]}, "run_times": {"this_property": ["HSE06 single point (16 atoms, 15 k-points): 9 s on 16 vCPUs (AMD EPYC).", "HSE06 DFPT permittivity and Born charges with their ground state (16 atoms, 15 k-points): 5.4 min on 16 vCPUs (AMD EPYC).", "r²SCAN DFPT permittivity and Born charges with their ground state (16 atoms, 15 k-points): 30 s on 16 vCPUs (AMD EPYC).", "r²SCAN DFPT permittivity and Born charges with their ground state (16 atoms, 50 k-points, further k-points of its own for the field's response): 18 s on 16 vCPUs (AMD EPYC).", "Together these used 1.7 vCPU-hours."]}}